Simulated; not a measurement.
{"formula": "Pt2CuZn", "space_group": "I4/mmm", "property": "surface energy and work function", "of": {"face": "(1 1 2)", "termination": "Pt2CuZn, with Pt2CuZn at 2.19 Å beneath it as cut"}, "method": {"name": "r²SCAN on a slab", "program": "dft", "known_error": "In our r²SCAN tests, work functions were 0.2 eV too low on average and up to 0.7 (37 faces of 16 crystals), and five elements' mean surface energies within 21% of measurement; compounds' are untested."}, "notes": ["The surface stress is rough: in our test on one face of a metal, it went from 0.8 to 1.9 N/m with the mesh and the thickness.", "The cut breaks 15.9 Pt–Cu (2.64 Å), 15.9 Pt–Zn (2.64 Å), 7.9 Cu–Zn (2.81 Å) and 7.9 Pt–Pt (2.81 Å) bonds per nm², for the two new faces together.", "The slab is bare and stoichiometric. A learned potential (PET-OMat) chose its cut and starting positions, from which r²SCAN relaxed it. A reconstruction may have been missed, and no other thickness was tried.", "The values leave out spin–orbit coupling."], "values": {"surface_energy_J_per_m2": 1.61, "work_function_eV": 5.09, "tensile_surface_stress_averaged_over_directions_N_per_m": 2.8, "outer_atoms_move_out_from_slab_middle_A": {"Pt": -0.06, "Zn": 0.03, "Cu": 0.01}}, "structure": {"cell": {"a": 3.978, "c": 6.972}, "sites": [["Pt", "4d", 0, 0.5, 0.25], ["Cu", "2a", 0, 0, 0], ["Zn", "2b", 0, 0, 0.5]], "relaxed_in": "r²SCAN", "starting_structure": "a calculated one from the Alexandria database", "slab": {"atoms": 28, "thickness_A": 15.3, "surface_cell": {"a": 4.48, "b": 5.63, "gamma": 90.0}}}, "ground_state": {"method": "r²SCAN", "program": "dft", "energy_above_hull_meV_per_atom": 0, "magnetic_order": "none"}, "run_times": {"this_property": ["The learned potential PET-OMat, first guess at the structure, which DFT may not use (4 atoms): 7 s on 4 vCPUs (Intel Xeon).", "The learned potential PET-OMat, screening and relaxations of candidate slabs, 3 runs (at most 112 atoms): from 28 s (1 face) to 2.1 min (13 faces) on 16 vCPUs, summing to 3.0 min.", "r²SCAN relaxation in a fixed cell, 6 runs (cell with vacuum, 4 steps): from 30 s (20 atoms, 100 k-points) to 3.8 min (40 atoms, 54 k-points) on 16 vCPUs, summing to 7.5 min.", "r²SCAN single point, 8 runs: from 23 s (8 atoms, 1,900 k-points) to 3.0 min (40 atoms, 104 k-points, cell with vacuum) on 16 vCPUs, summing to 9.1 min.", "r²SCAN single point, 3 runs (4 atoms): from 38 s (3,900 k-points) to 69 s (3,724 k-points) on 4 vCPUs (AMD EPYC), summing to 2.5 min.", "Together these used 5.4 vCPU-hours.", "These runs were for 6 cuts of its faces together."]}}